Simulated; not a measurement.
{"formula": "Nd3SnN", "space_group": "Pm-3m", "property": "Bader charges", "method": {"name": "r²SCAN+rVV10, with Bader's analysis of the density", "program": "our DFT code", "known_error": "In our tests on ten compounds of lanthanides with 4f in the core, our DFT code's charge on the lanthanide was 0.03 to 0.08 e higher than VASP's, and no other element's differed by more."}, "notes": ["A Bader charge is not an oxidation state: in a salt it's usually smaller, and in an alloy it also counts how the atoms share the space.", "Our own script averages the atoms' charges, and gives any maximum of the density on a bond between two like atoms of a non-metal or metalloid to those atoms.", "Electrons between the atoms, as in an electride, count as an atom's unless the density has a maximum there.", "The values leave out spin–orbit coupling.", "The remaining notes are on the crystal's structure and ground state.", "Nd is calculated as trivalent, with its 4f electrons held in the core, so their moment and levels are left out. Its PAW file is pslibrary's, regenerated with an added f projector that was set by agreement with VASP.", "The ground state's values with spin–orbit coupling are our DFT code's without it, plus the changes that VASP finds in r²SCAN, since our DFT code can't add it with our PAW files that hold 4f electrons in the core."], "values": {"mean_charges_e": {"Nd": 1.3, "Sn": -1.98, "N": -1.9}, "mean_basin_volumes_Å3": {"Nd": 22.1, "Sn": 42.6, "N": 14.6}}, "structure": {"cell": {"a": 4.982}, "sites": [["Nd", "3c", 0, 0.5, 0.5], ["Sn", "1a", 0, 0, 0], ["N", "1b", 0.5, 0.5, 0.5]], "relaxed_in": "r²SCAN+rVV10", "starting_structure": "a calculated one from the Materials Project"}, "ground_state": {"method": "r²SCAN+rVV10", "program": "our DFT code", "energy_above_hull_meV_per_atom": 0, "magnetic_order_without_4f_moments": "none"}, "run_times": {"this_property": ["Our DFT code, r²SCAN+rVV10 single point with Bader charges (5 atoms, 686 k-points): 12 s on 4 vCPUs (AMD EPYC)."]}}